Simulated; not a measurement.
{"formula": "CrO(SeO4)", "space_group": "P-1", "property": "electric field gradients and quadrupole couplings", "method": {"name": "r²SCAN", "program": "dft", "known_error": "In our tests on 74 crystals, none a known magnet or with a U, 83 quadrupole couplings lay typically 10% from the measured ones, but small ones can be far off, and in four salts with nearly degenerate d orbitals Fe's Mössbauer splittings were mostly 1.6 to 3 times too large."}, "notes": ["The gradients are for atoms at rest. Vzz is the tensor's principal value of largest size. A coupling is the size of eQVzz/h, for the isotope's tabulated quadrupole moment Q (Stone, IAEA, INDC(NDS)-0833, 2021). A site's number counts its element's sites in the structure's order.", "The gradients are those of the magnetic state, whose order, uneven filling of the orbitals or slight distortion can give a site a gradient or an asymmetry that the structure's symmetry forbids. Where it makes a site's atoms differ, the largest is given. An NQR line leaves out the hyperfine field of that order, which would split it.", "The remaining notes are on the crystal's structure and ground state.", "r²SCAN can choose the wrong magnetic order, or give one to a crystal that really has none."], "caution": "Some of these results are doubtful; see the notes after them.", "values": {"sites": {"Cr1": {"Vzz_1e21_V_per_m2": -6.44, "asymmetry": 0.17, "isotope": "53Cr", "quadrupole_coupling_size_MHz": 23.4, "highest_NQR_line_MHz": 11.7}, "Cr2": {"Vzz_1e21_V_per_m2": -12.4, "asymmetry": 0.05, "isotope": "53Cr", "quadrupole_coupling_size_MHz": 44.9, "highest_NQR_line_MHz": 22.5}, "Se": {"Vzz_1e21_V_per_m2": -2.74, "asymmetry": 0.89}, "O1": {"Vzz_1e21_V_per_m2": 1.34, "asymmetry": 0.64, "Vzz_axis": "at 55° to its shortest bond (to Cr)", "isotope": "17O", "quadrupole_coupling_size_MHz": 0.83, "highest_NQR_line_MHz": 0.233}, "O2": {"Vzz_1e21_V_per_m2": 17.6, "asymmetry": 0.23, "Vzz_axis": "towards a neighbouring Se", "isotope": "17O", "quadrupole_coupling_size_MHz": 10.9, "highest_NQR_line_MHz": 3.23}, "O3": {"Vzz_1e21_V_per_m2": 17.6, "asymmetry": 0.25, "Vzz_axis": "towards a neighbouring Se", "isotope": "17O", "quadrupole_coupling_size_MHz": 10.9, "highest_NQR_line_MHz": 3.22}, "O4": {"Vzz_1e21_V_per_m2": 18.4, "asymmetry": 0.3, "Vzz_axis": "towards a neighbouring Se", "isotope": "17O", "quadrupole_coupling_size_MHz": 11.4, "highest_NQR_line_MHz": 3.36}, "O5": {"Vzz_1e21_V_per_m2": 18.4, "asymmetry": 0.22, "Vzz_axis": "towards a neighbouring Se", "isotope": "17O", "quadrupole_coupling_size_MHz": 11.4, "highest_NQR_line_MHz": 3.38}}}, "structure": {"cell": {"a": 5.242, "b": 5.265, "c": 7.008, "alpha": 109.67, "beta": 109.46, "gamma": 91.14}, "sites": [["Cr", "1a", 0, 0, 0], ["Cr", "1b", 0, 0, 0.5], ["Se", "2i", 0.3788, 0.6244, 0.2512], ["O", "2i", 0.0442, 0.9585, 0.7419], ["O", "2i", 0.2507, 0.7336, 0.0482], ["O", "2i", 0.2748, 0.7575, 0.4583], ["O", "2i", 0.2855, 0.3237, 0.6558], ["O", "2i", 0.3174, 0.2908, 0.1579]], "relaxed_in": "r²SCAN", "starting_structure": "a calculated one from the Alexandria database"}, "ground_state": {"method": "r²SCAN", "program": "dft", "energy_above_hull_meV_per_atom": 55, "magnetic_order": "antiferromagnetic", "kind_of_order_is_decided_in_this_method": false}, "notes_on_the_results": {"notes": ["By Löwdin's projections, O2's p orbital along the axis of Vzz holds 1.36 electrons, and the two across it 1.79 each on average; O4's p orbital along the axis of Vzz holds 1.35 electrons, and the two across it 1.78 each on average; O5's p orbital along the axis of Vzz holds 1.36 electrons, and the two across it 1.79 each on average. These counts move charge from anions to cations, so they compare only between sites with like neighbours, and to about 0.03 electron. In our tests such counts followed large changes of a gradient, but not always those of about 10%.", "Where the asymmetry is near 1, Vzz's sign and axis say little.", "The remaining notes are on the crystal's structure and ground state.", "The magnetic order is undecided, since the lowest states are too close to rank with confidence.", "Without a U, the gap in r²SCAN of a compound with moments on an open d shell can be several times too narrow."]}, "run_times": {"this_property": ["r²SCAN single point with electric field gradients (28 atoms, 120 k-points, spin-polarised): 74 s on 16 vCPUs (AMD EPYC).", "r²SCAN single point (28 atoms, 120 k-points, spin-polarised): 83 s on 16 vCPUs (AMD EPYC).", "Together these used 42 vCPU-minutes."]}}